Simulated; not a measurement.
{"formula": "Sc2MnIn", "space_group": "P4/mmm", "property": "relaxed structure and formation energy", "method": {"name": "r²SCAN", "program": "dft", "known_error": "On magnetic metals in our tests, it missed measured formation enthalpies by 0.08 eV per atom and volumes by 2% on average. Its competing phases and elements may have used any of our builds. Put on one zero, their energies agreed within 0.13 meV per atom in nine of ten, but about one magnetic run in fifty ended in another state."}, "notes": ["A learned potential took the relaxation's first steps, and DFT finished it. No distortion of lower symmetry was looked for, except any that an order of spins or orbitals brings, so the crystal may be unstable against one.", "The hull is built from a list of measured and predicted phases of these elements, in the same method. Most of those were relaxed by a learned potential and then loosely by DFT, which in a few left the potential's cell as it was.", "In our tests the cohesive energies of 22 transition metals missed by 0.4 eV per atom on average, and a compound carries its elements' errors in proportion.", "The states at the Fermi level are averaged over about 0.1 eV.", "Our list of phases has no other structure of this formula, so none was compared.", "r²SCAN can give a metal moments that are too large, or that the real one lacks, and can choose the wrong order."], "caution": "Some of these results are doubtful; see the notes after them.", "values": {"formation_energy_eV_per_atom": -0.334, "energy_above_hull_meV_per_atom": 35, "cohesive_energy_eV_per_atom": 3.75, "band_gap_eV": 0.0, "states_at_fermi_level_per_eV_per_atom": 0.82, "unenhanced_sommerfeld_coefficient_mJ_per_K2_per_mol_of_atoms": 1.92, "density_g_per_cm3": 5.16, "volume_Å3_per_atom": 20.9, "magnetic_order": "ferromagnetic", "kind_of_order_is_decided_in_this_method": false, "net_moment_μB_per_formula_unit": 3.03, "dimensions_of_bonding": 3, "is_polar": false, "nearest_neighbours_Å": {"Sc–Mn": 2.93, "Sc–In": 3.09}, "neighbours": {"Sc": "4 Mn at 2.93 Å, 4 In at 3.09 Å and 5 Sc (1 at 3.28 and 4 at 3.42 Å)", "Mn": "8 Sc at 2.93 Å and 4 Mn at 3.42 Å", "In": "8 Sc at 3.09 Å and 4 In at 3.42 Å"}, "shortest_distances_of_other_pairs_Å": {"Mn–In": 3.56}, "lowest_mixture_of_other_formulas": [{"formula": "Sc2In", "space_group": "P6_3/mmc", "share_of_atoms": 0.375, "formation_energy_eV_per_atom": -0.477, "structure_is_from": "the Materials Project"}, {"formula": "ScMn2", "space_group": "Fd-3m", "share_of_atoms": 0.375, "formation_energy_eV_per_atom": -0.138, "structure_is_by_analogy": true}, {"formula": "ScIn", "space_group": "P4/mmm", "share_of_atoms": 0.25, "formation_energy_eV_per_atom": -0.556, "structure_is_from": "the Materials Project"}], "energy_above_that_mixture_meV_per_atom": 35}, "structure": {"cell": {"a": 3.425, "c": 7.129}, "sites": [["Sc", "2g", 0, 0, 0.2303], ["Mn", "1c", 0.5, 0.5, 0], ["In", "1d", 0.5, 0.5, 0.5]], "relaxed_in": "r²SCAN", "before_relaxation": {"source": "a calculated one from the Alexandria database", "space_group": "P4/mmm", "cell": {"a": 3.352, "c": 7.167}, "sites": [["Sc", "2g", 0, 0, 0.2201], ["Mn", "1c", 0.5, 0.5, 0], ["In", "1d", 0.5, 0.5, 0.5]]}}, "notes_on_the_results": {"notes": ["The formation energy is relative to hcp Sc (ferromagnetic in r²SCAN, unlike the real metal; the moments lower that metal by about 40 meV per Sc atom), antiferromagnetic δ-Mn (lower in r²SCAN than its usual form) and tetragonal In.", "The magnetic order is undecided, since the lowest states are too close to rank with confidence."]}, "run_times": {"relaxation_and_ground_state": ["The learned potential PET-OMat, first guess at the structure, which DFT may not use (4 atoms): 9 s on 4 vCPUs (AMD EPYC).", "r²SCAN single point, 11 runs (spin-polarised): from 9 s (4 atoms, 432 k-points, light settings) to 29 s (8 atoms, 192 k-points, light settings) on 4 vCPUs (Intel Xeon), summing to 2.7 min.", "r²SCAN single point, 3 runs (spin-polarised): from 12 s (16 atoms, 128 k-points, light settings) to 20 s (8 atoms, 1,350 k-points) on 16 vCPUs (Intel Xeon), summing to 49 s.", "r²SCAN relaxation (4 atoms, 486 k-points, spin-polarised, 6 steps): 32 s on 4 vCPUs (Intel Xeon).", "r²SCAN relaxation, 4 runs (spin-polarised): from 10 s (8 atoms, 256 k-points, 5 steps) to 35 s (8 atoms, 224 k-points, 8 steps) on 16 vCPUs (Intel Xeon), summing to 98 s.", "r²SCAN single point with band energies (4 atoms, 2,700 k-points, bands at 228 k-points, spin-polarised): 18 s on 16 vCPUs (Intel Xeon).", "Together these used 57 vCPU-minutes."]}}